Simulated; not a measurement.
{"formula": "Na2W2O7", "space_group": "Cmce", "property": "the electronic and static permittivities, Born charges and optical vibrations at Γ", "method": {"name": "the dielectric response, starting from the crystal as relaxed in PBE+U (U = 6.2 eV on W)", "program": "our DFT code", "run_in": "PBE+U", "as_run": ["Our DFT code calculated the response to a field and the vibrations at Γ by perturbation theory in PBE+U, for the relaxed crystal."], "by_quantity": ["birefringence: PBE+U, of the electrons alone, at long wavelengths; in size", "refractive index: PBE+U, of the electrons alone, at long wavelengths"], "in_general": "Perturbation theory gives the electronic permittivity and, except in most magnets, the Born charges. Where it can't take the ground state's functional, another stands in. Harmonic vibrations give the ions' part. Against measurements, r²SCAN's electronic permittivity was typically 5% off (HSE06's 2%), at worst 31% high or 66% low, and the top frequency 3%. Across 120 crystals, r²SCAN's static permittivity was typically 4% off below 20, and 21% above. Our DFT code gives the electrons' response and force constants. A repeat uses VASP. Our own scripts take slopes where runs give only forces or Berry phases, impose symmetry and sum rules, find the modes, and apply Gonze and Lee's formulas."}, "notes": ["Our DFT code calculated the response to a field and the vibrations at Γ by perturbation theory in PBE+U, for the relaxed crystal."], "values": {"electronic_permittivity": 3.12, "static_permittivity": 9.2, "refractive_index": 1.765, "birefringence": 0.189, "lowest_optical_vibration_at_Γ_in_cm⁻¹": 33, "highest_vibration_at_Γ_without_the_longitudinal_shift_in_cm⁻¹": 948, "highest_vibration_at_Γ_with_the_longitudinal_shift_in_cm⁻¹": 948}, "structure": {"cell": {"a": 7.298, "b": 12.124, "c": 15.084}, "sites": [["Na", "8d", 0.2491, 0, 0], ["Na", "8f", 0, 0.1678, 0.3475], ["W", "8e", 0.25, 0.412, 0.25], ["W", "8f", 0, 0.2469, 0.5865], ["O", "8f", 0, 0.1243, 0.032], ["O", "8f", 0, 0.1254, 0.7798], ["O", "8f", 0, 0.1413, 0.5039], ["O", "16g", 0.2035, 0.003, 0.3378], ["O", "16g", 0.2024, 0.2328, 0.6558]], "relaxed_in": "PBE+U (U = 6.2 eV on W)", "starting_structure": "a measured one from the Crystallography Open Database"}, "notes_on_the_results": {"notes": ["Electronic permittivity ε∞, with the ions held: 3.48 along a, 2.81 along b and 3.07 along c, with a mean of 3.12. Well below the gap and above the vibrations, the mean gives a refractive index of 1.765, and the birefringence is 0.189.", "Born charges in e, as means over directions, with their range over an element's sites: Na +1.27 to +1.30, W +3.60 to +5.61, O −2.55 to −1.42.", "Static permittivity, with the ions free and the cell held: 12.6 along a, 6.66 along b and 8.30 along c, with a mean of 9.19. Of the 6.07 that the ions add to the mean, 1.05 comes from the vibration at 145 cm⁻¹ (kinetic energy 48% Na, 29% O and 22% W), 0.87 from that at 249 cm⁻¹ (89% O and 10% W) and 0.72 from that at 576 cm⁻¹ (97% O). The lowest vibration that adds 0.1 or more is at 74 cm⁻¹ (69% W and 24% O), and adds 0.16. The polar vibrations' mean frequency, weighted by what each adds and taken over inverse squares, is 166 cm⁻¹.", "Optical vibrations at Γ, without the longitudinal shift, run from 33 to 948 cm⁻¹, and number 129. The lowest one's kinetic energy is 76% W and 20% O, and the highest one's 97% O. With the field that a long polar wave brings, the polar vibrations reach 946 cm⁻¹ at most, so the highest frequency is still the 948 of one that isn't polar."]}, "run_times": {"this_calculation": ["Our DFT code, PBE+U DFPT Γ-point phonons, permittivity and Born charges with their ground state (44 atoms, 16 k-points): 17 min on 16 vCPUs (AMD EPYC)."]}}